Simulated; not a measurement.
{"formula": "RbMgPO4", "space_group": "Pnma", "property": "elastic stiffness", "method": {"name": "r²SCAN, from the stresses under small strains with the atoms relaxed, at 0 K", "program": "dft", "known_error": "In our tests of r²SCAN on semiconductors and insulators without moments, the bulk modulus was typically 6% from the measured one (167 crystals), and the shear modulus 4%, mostly too high (57)."}, "notes": ["The remaining notes are on the crystal's structure and ground state.", "A real form can lie above another if it is made at high pressure or temperature. DFT can also misrank two forms, as r²SCAN puts rutile above anatase, and hcp Co above bcc.", "The gap in r²SCAN is typically 20 to 30% too narrow, by our tests."], "caution": "Some of these results are doubtful; see the notes after them.", "structure": {"cell": {"a": 8.652, "b": 5.536, "c": 9.628}, "sites": [["Rb", "4c", 0.0269, 0.25, 0.1825], ["Mg", "4c", 0.33, 0.25, 0.8971], ["P", "4c", 0.2232, 0.25, 0.56], ["O", "4c", 0.0487, 0.25, 0.5812], ["O", "4c", 0.3091, 0.25, 0.6992], ["O", "8d", 0.2262, 0.5247, -0.023]], "relaxed_in": "r²SCAN", "starting_structure": "a calculated one from the Materials Project"}, "values": {"bulk_modulus_GPa": null, "shear_modulus_GPa": null, "young_modulus_GPa": null, "poisson_ratio": null, "elastically_stable": null, "elastic_constants_GPa": null, "density_g_per_cm3": 2.95}, "ground_state": {"method": "r²SCAN", "program": "dft", "energy_above_hull_meV_per_atom": 13, "magnetic_order": "none"}, "notes_on_the_results": {"notes": ["A strain of about 1% moves atoms by up to 0.87 Å, too far for the stresses to be taken as linear in it, so there are no reliable elastic constants. The crystal is very soft along that motion, or unstable. Atoms of the site O2, counting that element's sites in the structure's order, move furthest, one of them roughly along [20−1], under the strain ε₂ = −1%, ε₅ = +1.5% (x along a and y in the plane of a and b).", "A linear fit to the stresses all the same gives, in GPa, C₁₁ = 42.3, C₁₂ = 17.3, C₁₃ = 15.3, C₂₂ = 91.3, C₂₃ = 40.0, C₃₃ = 72.1, C₄₄ = −18.6, C₅₅ = 27.9, C₆₆ = 14.1 (atoms relaxed under strains of about 1%, x along a and y in the plane of a and b). By those the crystal would be mechanically unstable, but such a fit can't show that it is. These numbers may be far off, and don't count as results.", "The remaining notes are on the crystal's structure and ground state.", "The crystal's relaxation moved far from the starting structure.", "The crystal lies 13 meV per atom above another structure of this formula, one from the Materials Project in space group Pna2_1."]}, "run_times": {"this_property": ["r²SCAN relaxation in a fixed cell for the elastic constants, 6 runs (28 atoms, 54 k-points): from 26 s (6 steps) to 70 s (16 steps) on 16 vCPUs (AMD EPYC), summing to 4.5 min."]}}